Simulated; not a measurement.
{"formula": "Co5GaAl4", "space_group": "P4/mmm", "property": "plasma frequency and Fermi velocity", "method": {"name": "r²SCAN", "program": "The DFT code and BoltzTraP2 26.3.1", "known_error": "In our tests on 28 metals, its plasma frequencies missed the measured ones by 13% in the median and were mostly too high, most of all in the magnets Fe and FeSn, at 1.7 and 2.6 times the measured."}, "notes": ["BoltzTraP2 interpolated the bands from 15880 irreducible k-points. The sums over the Fermi surface are at 300 K, without spin–orbit coupling, averaged over magnetic domains. The plasma frequency is Drude's, unscreened. All electrons are taken to have one mean free path λ, which isn't calculated. Correlations that make electrons heavier are left out.", "These are the figures of the magnetic order that is given, and can change much with that order.", "The remaining notes are on the crystal's structure and ground state.", "r²SCAN can give a metal moments that are too large, or that the real one lacks, and can choose the wrong order."], "caution": "The crystal's structure or ground state is in some doubt; see the notes after the results.", "structure": {"cell": {"a": 2.854, "c": 14.05}, "sites": [["Co", "1a", 0, 0, 0], ["Co", "2g", 0, 0, 0.1997], ["Co", "2g", 0, 0, 0.3998], ["Ga", "1d", 0.5, 0.5, 0.5], ["Al", "2h", 0.5, 0.5, 0.0998], ["Al", "2h", 0.5, 0.5, 0.299]], "relaxed_in": "r²SCAN", "starting_structure": "a calculated one from the Open Quantum Materials Database"}, "values": {"plasma_frequency_eV": 3.78, "rms_fermi_velocity_1e5_m_per_s": 5.74, "resistivity_times_mean_free_path_1e-16_ohm_m2": 21.5, "lowest_plasma_frequency_eV": 3.38, "highest_plasma_frequency_eV": 3.97, "resistivity_times_mean_free_path_along_best_axis_1e-16_ohm_m2": 19.4, "resistivity_times_mean_free_path_along_worst_axis_1e-16_ohm_m2": 27.1}, "ground_state": {"method": "r²SCAN", "program": "dft", "energy_above_hull_meV_per_atom": 0, "magnetic_order": "antiferromagnetic"}, "notes_on_the_results": {"notes": ["The plasma frequency is 3.97 eV in the ab plane and 3.38 along c, with a root mean square of 3.78.", "The resistivity times λ is 19.4 × 10⁻¹⁶ Ω m² in the ab plane and 27.1 along c, with a harmonic mean of 21.5.", "The remaining notes are on the crystal's structure and ground state.", "In its magnetic order, a distortion strains the crystal by up to 1.5%, which is averaged out in the structure that is given."]}, "run_times": {"this_property": ["r²SCAN single point with band energies, 83 runs (20 atoms, 392 k-points, spin-polarised): from 26 s (bands at 77 k-points) to 1.7 min (bands at 387 k-points) on 16 vCPUs, summing to 81 min.", "BoltzTraP2, band interpolation and Boltzmann transport, 5 runs (20 atoms, 20 bands): from 6 s (170 irreducible k-points) to 50 s (2,820 irreducible k-points) on 4 vCPUs (AMD EPYC), summing to 90 s.", "BoltzTraP2, band interpolation and Boltzmann transport, 2 runs (20 atoms, 20 bands): 4.6 min (7,743 irreducible k-points) and 17 min (15,880 irreducible k-points) on 32 vCPUs.", "Together these used 33 vCPU-hours."]}}